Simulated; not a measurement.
{"formula": "Mn3NiIr4", "space_group": "Pmmm", "property": "surface energy and work function", "of": {"face": "(0 1 0)", "terminations": ["MnNiIr2, with Mn2Ir2 at 1.92 Å beneath it as cut", "Mn2Ir2, with MnNiIr2 at 1.92 Å beneath it as cut"]}, "method": {"name": "r²SCAN on a slab", "program": "dft", "known_error": "In our r²SCAN tests on four faces of Fe and Ni, work functions were 0.25 to 1.0 eV too low, and Fe's mean surface energy matched measurement; other magnets' are untested."}, "notes": ["The slab was started in the crystal's magnetic order, and no other was tried at the face.", "The surface stress is rough: in our test on one face of a metal, it went from 0.8 to 1.9 N/m with the mesh and the thickness.", "The moments are sizes, for each element's outermost atoms, however deep those lie. Each is within a sphere whose radius is about 0.4 of its atom's shortest bond, so a change in that bond at the face changes the value by that alone.", "The slab's two sides differ, so its energy and stress are their means, and any pair of numbers is in the order of the terminations.", "The slab is bare and stoichiometric. A learned potential (PET-OMat) chose its cut and starting positions, from which r²SCAN relaxed it, with its middle held. A reconstruction may have been missed, and no other thickness was tried.", "The values leave out spin–orbit coupling.", "The remaining notes are on the crystal's structure and ground state.", "r²SCAN can give a metal moments that are too large, or that the real one lacks, and can choose the wrong order.", "r²SCAN's large moments on Mn made several metals' volumes over 5% too large in our tests."], "values": {"mean_surface_energy_J_per_m2": 2.81, "work_function_eV": [4.82, 4.91], "mean_tensile_surface_stress_averaged_over_directions_N_per_m": 2.0, "outer_atoms_move_out_from_slab_middle_A": [{"Mn": 0.14, "Ni": -0.12, "Ir": -0.07}, {"Mn": 0.05, "Ir": -0.08}], "moment_within_spheres_of_topmost_atoms_μB": [{"Mn": 3.96, "Ni": 0.74}, {"Mn": 3.89, "Ni": 0.6}], "their_moment_within_spheres_in_the_crystal_μB": [{"Mn": 3.41, "Ni": 0.55}, {"Mn": 3.34, "Ni": 0.55}]}, "structure": {"cell": {"a": 3.603, "b": 3.833, "c": 7.683}, "sites": [["Mn", "1a", 0, 0, 0], ["Mn", "2r", 0, 0.5, 0.2548], ["Ni", "1c", 0, 0, 0.5], ["Ir", "1f", 0.5, 0.5, 0], ["Ir", "1h", 0.5, 0.5, 0.5], ["Ir", "2s", 0.5, 0, 0.2521]], "relaxed_in": "r²SCAN", "starting_structure": "a calculated one from the Alexandria database", "slab": {"atoms": 24, "thickness_A": 11.5, "surface_cell": {"a": 3.6, "b": 7.68, "gamma": 90.0}}}, "ground_state": {"method": "r²SCAN", "program": "dft", "energy_above_hull_meV_per_atom": 15, "magnetic_order": "ferrimagnetic"}, "notes_on_the_results": {"notes": ["The cut breaks 21.7 Mn–Ir (2.63 Å), 14.4 Ir–Ir (2.70 to 2.72 Å), 7.2 Mn–Mn (2.74 Å), 7.2 Mn–Ni (2.69 Å) and 7.2 Ni–Ir (2.63 Å) bonds per nm², for the two new faces together."]}, "run_times": {"this_property": ["The learned potential PET-OMat, first guess at the structure, which DFT may not use (8 atoms): 10 s on 4 vCPUs (AMD EPYC).", "The learned potential PET-OMat, screening and relaxations of candidate slabs, 3 runs (at most 96 atoms): from 24 s (1 face) to 3.1 min (12 faces) on 16 vCPUs (AMD EPYC), summing to 4.5 min.", "r²SCAN relaxation in a fixed cell, 4 runs (spin-polarised, cell with vacuum): from 44 s (16 atoms, 100 k-points, 5 steps) to 80 s (40 atoms, 28 k-points, 5 steps) on 16 vCPUs (AMD EPYC), summing to 3.7 min.", "r²SCAN single point, 7 runs (spin-polarised): from 15 s (8 atoms, 2,025 k-points) to 99 s (40 atoms, 66 k-points, cell with vacuum) on 16 vCPUs (AMD EPYC), summing to 5.3 min.", "Together these used 3.6 vCPU-hours.", "These runs were for 4 cuts of its faces together."]}}